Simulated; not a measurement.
{"formula": "GeSi15", "space_group": "P1", "property": "elastic stiffness", "method": {"name": "r²SCAN, from the stresses under strains of about 1% with the atoms relaxed, at 0 K", "program": "dft", "known_error": "In our tests of r²SCAN on semiconductors and insulators without moments, the bulk modulus was typically 6% from the measured one (167 crystals), and the shear modulus 4%, mostly too high (57)."}, "notes": ["The constants are the independent ones, in Voigt's notation, with x along a and y in the plane of a and b.", "The first three moduli are a polycrystal's, as Hill's means of Reuss's and Voigt's bounds, and they give the sound speeds and the Debye temperature. The hydrostatic bulk modulus is a single crystal's, in the limit of zero pressure. The minimum conductivity is Cahill's estimate of what vibrations alone would carry in the same solid fully disordered, at high temperature, and isn't the crystal's.", "An elastically stable crystal can still have unstable vibrations."], "values": {"bulk_modulus_GPa": 95.4, "shear_modulus_GPa": 68.0, "young_modulus_GPa": 165, "poisson_ratio": 0.21, "elastically_stable": true, "elastic_constants_GPa": {"C11": 194, "C12": 32.1, "C13": 60.4, "C22": 194, "C23": 60.4, "C33": 165, "C44": 80.8, "C55": 80.8, "C66": 52.6, "C14": 0.0, "C15": 0.0, "C16": 0.0, "C24": 0.0, "C25": 0.0, "C26": 0.0, "C34": 0.0, "C35": 0.0, "C36": 0.0, "C45": 0.0, "C46": 0.0, "C56": 0.0}, "density_g_per_cm3": 2.52, "hydrostatic_bulk_modulus_GPa": 95.4, "bulk_modulus_bounds_GPa": [95.4, 95.4], "shear_modulus_bounds_GPa": [66.5, 69.5], "universal_anisotropy_index": 0.22, "bulk_over_shear_modulus": 1.4, "young_moduli_along_x_y_z_GPa": [171, 171, 133], "linear_compressibilities_along_x_y_z_per_TPa": [3.49, 3.49, 3.49], "longitudinal_sound_speed_km_per_s": 8.59, "transverse_sound_speed_km_per_s": 5.19, "mean_sound_speed_km_per_s": 5.74, "debye_temperature_K": 626, "minimum_lattice_thermal_conductivity_W_per_m_K": 1.4}, "structure": {"cell": {"a": 7.718, "b": 8.628, "c": 11.573, "alpha": 107.35, "beta": 90, "gamma": 116.57}, "sites": [["Ge", "1a", 0, 0, 0], ["Ge", "1a", 0.1883, 0.8741, 0.2509], ["Si", "1a", 0.0295, 0.5575, 0.1235], ["Si", "1a", 0.0632, 0.6244, 0.7505], ["Si", "1a", 0.0952, 0.1892, 0.8727], ["Si", "1a", 0.125, 0.2498, 0.5003], ["Si", "1a", 0.1564, 0.8118, 0.6255], ["Si", "1a", 0.2192, 0.4371, 0.3753], ["Si", "1a", 0.2507, 0.4994, 0.9998], ["Si", "1a", 0.2864, 0.0656, 0.1255], ["Si", "1a", 0.3133, 0.1243, 0.7494], ["Si", "1a", 0.3443, 0.6876, 0.8758], ["Si", "1a", 0.3757, 0.749, 0.5016], ["Si", "1a", 0.4065, 0.3117, 0.6246], ["Si", "1a", 0.4391, 0.3762, 0.2508], ["Si", "1a", 0.4725, 0.9376, 0.3781], ["Si", "1a", 0.5012, 0.0001, 0.0001], ["Si", "1a", 0.5316, 0.5623, 0.1253], ["Si", "1a", 0.5619, 0.6235, 0.7506], ["Si", "1a", 0.5939, 0.1865, 0.8748], ["Si", "1a", 0.6264, 0.2507, 0.5004], ["Si", "1a", 0.6566, 0.8118, 0.6265], ["Si", "1a", 0.6871, 0.8742, 0.251], ["Si", "1a", 0.7196, 0.4383, 0.3757], ["Si", "1a", 0.7492, 0.4979, 1], ["Si", "1a", 0.7789, 0.0629, 0.1275], ["Si", "1a", 0.8126, 0.1252, 0.7495], ["Si", "1a", 0.8421, 0.6828, 0.874], ["Si", "1a", 0.8749, 0.7499, 0.5014], ["Si", "1a", 0.9071, 0.313, 0.6251], ["Si", "1a", 0.9375, 0.3747, 0.251], ["Si", "1a", 0.9664, 0.9376, 0.377]], "relaxed_in": "r²SCAN", "starting_structure": "a calculated one from the Open Quantum Materials Database"}, "ground_state": {"method": "r²SCAN", "program": "dft", "energy_above_hull_meV_per_atom": 2, "magnetic_order": "none"}, "notes_on_the_results": {"notes": ["The remaining notes are on the crystal's structure and ground state.", "At its size, the gap in r²SCAN is typically 20 to 40% too narrow, by our tests, and can be under half the real one."]}, "run_times": {"this_property": ["r²SCAN relaxation in a fixed cell for the elastic constants, 12 runs (32 atoms, 90 k-points): from 34 s (3 steps) to 1.8 min (5 steps) on 16 vCPUs (AMD EPYC), summing to 15 min."]}}